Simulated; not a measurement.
{"formula": "Ga2BiAs", "space_group": "R3m", "property": "band gap", "method": {"name": "HSE06, without phonons or spin–orbit coupling, but for the values that name the coupling", "program": "dft", "known_error": "In our tests HSE06 closed several narrow gaps, of up to 0.3 eV, and an optical one of 0.75 eV. A zero can also be false where the real crystal has a lower symmetry."}, "caution": "The crystal's structure or ground state is in some doubt; see the notes after the results.", "values": {"band_gap_eV": 0.0, "band_gap_with_spin_orbit_eV": 0.0}, "structure": {"cell": {"a": 4.228, "c": 20.827}, "sites": [["Ga", "3a", 0, 0, 0], ["Ga", "3a", 0, 0, 0.4856], ["Bi", "3a", 0, 0, 0.6167], ["As", "3a", 0, 0, 0.1174]], "relaxed_in": "r²SCAN+rVV10", "starting_structure": "a calculated one from the Materials Project"}, "ground_state": {"method": "r²SCAN+rVV10", "program": "dft", "energy_above_hull_meV_per_atom": 79, "band_gap_eV": 0.0, "band_gap_with_spin_orbit_eV": 0.0, "magnetic_order": "none"}, "notes_on_the_results": {"notes": ["The valence and conduction bands overlap, by at least 0.10 eV.", "When HSE06 is made self-consistent with spin–orbit coupling, any gap is still under 0.05 eV.", "The remaining notes are on the crystal's structure and ground state.", "Another structure of this formula, one from the Materials Project in space group P-4m2, lies 11 meV per atom below the crystal."]}, "run_times": {"this_property": ["HSE06 single point with band energies (4 atoms, 196 k-points, bands at 5 k-points): 27 s on 16 vCPUs (AMD EPYC).", "HSE06+SOC single point with band energies, 4 runs (4 atoms, 196 k-points): from 3.1 min (bands at 3 k-points) to 4.7 min (bands at 15 k-points) on 16 vCPUs (AMD EPYC), summing to 16 min.", "Together these used 4.3 vCPU-hours."]}}